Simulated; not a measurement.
{"what": "The least recoil energy that knocks Al off a surface, as in sputtering and in the ion step of plasma atomic layer etching", "surface": "bare α-Al₂O₃(0001)", "kick": "It's given to the Al atom, along the outward normal.", "series": "Other records change the material, its ending, the modifier, its coverage, the kicked atoms or the angle.", "method": "Born–Oppenheimer molecular dynamics in plane-wave PAW DFT, with r²SCAN in VASP, a cutoff of 400 eV and no dipole correction. It has Γ alone, Gaussian smearing of 0.08 eV, whose free energy it follows, and the PAW files Al and O.", "search": "The kicked atoms are given one common velocity, and the rest start still, at 0 K. Velocity Verlet moves them on VASP's forces, with no thermostat and a time step that keeps each move under about 0.1 Å. As bonds stretch, the electrons are solved again from spin-polarised starts, and a lower state is taken. A trial near the threshold then goes back to about where that state became the lower. The energy that it still gains is added to the outward motion of the kicked atoms and their ligands. A trial ends once the leading atom has turned back, or has come clear, with whatever it carries, by 2.5 Å more than the covalent radii's sum and at least 4 Å, or by 0.8 Å less once it's over the whole slab and pulled by under 0.2 eV/Å. One that does neither in 1.6 ps or 700 steps, or that nears the slab's next image, counts as not leaving. One that is clear counts as leaving if it has energy to spare. That is its kinetic energy along the normal, less the binding that remains and the numerical drift of the total energy, of which a hot molecule, or one with atoms that weren't kicked, is charged only its rise's share. The binding comes from the slab and the fragment calculated apart, each neutral and as it stands. Kicks are tried until one that takes it off and one that doesn't lie within 6%. That assumes that a stronger kick never does less, which can fail where the atom runs into others or can take them with it. Where that seemed likely, a weaker kick was tried too.", "limits": "This is one site and one direction, and counts only the first flight. What leaves is taken to be neutral, and the electrons stay in their lowest state that was found. Their total spin is free to change, which a real flight may be too quick for, and would then cost more. There are no vibrations, which would spread the threshold, and no spin–orbit coupling, which would lower it for a heavy open-shell atom. It isn't the ion energy at which sputtering begins, since an ion passes on only part of its energy, and that has to be turned outwards.", "check_against_measurements": "Three thresholds in r²SCAN were checked against electron-beam damage. A threshold's largest part is the energy to free an atom, which was checked by 24 elements' cohesive energies, without zero-point or spin–orbit terms. In r²SCAN those are a mean of 0.36 eV (6%) off, and the differences between elements 0.51 eV (25%), of which 94% have the right sign. The three thresholds meet the marks that were set beforehand, and those differences miss theirs, of 20%. Neither check has a surface of this sort, so it's unchecked.", "slab": "Al₅₆O₈₄, over 137 Å². The slab was cut from the bulk crystal, with 4 Al–O₃–Al layers, of which the lowest is held. Its back is bare and relaxed. Its lattice is r²SCAN+rVV10's, from our DFT code. Its free atoms were relaxed in r²SCAN in VASP, to a largest force of 0.03 eV/Å.", "threshold_in_r²SCAN": {"eV": 16.9, "between_eV": [16.08, 16.96], "found": "where the spare energy vanishes, by interpolation", "the_Al_leaves_just_above_it_as": "Al", "ratio_to_the_frozen_removal_energy": 1.18}, "doubts": ["Some of these results are doubtful; see the notes after them."], "the_kicked_atoms": {"about": "In r²SCAN, before the kick. Bonds are judged by distance, up to 1.25 times the covalent radii's sum, but none is counted between a compound's cations, and only one for an H on a non-metal. Bader's charges scatter by about 0.1 e between like atoms.", "kicked_mass_Da": 27.0, "depth_of_the_Al_under_the_highest_atom_Å": 0.0, "bonds_to_the_rest_Å": {"Al–O": [1.69, 1.69, 1.69]}, "Bader_charges_e": {"the_kicked_Al": 2.44, "mean_of_the_atoms_that_hold_it": {"O": -1.64}}, "the_slab's_gap_on_these_k_points_eV": 5.41}, "frozen_removal_energy": {"about": "The energy to take the kicked atoms far away with every atom frozen, theirs and the slab's, as single points on the r²SCAN structure. The slab and the free atoms are each neutral, and each the lowest that a few starting spins led to. The other methods start from r²SCAN's electronic states, and only rVV10 has long-range dispersion. Nothing relaxes, so it's more than a desorption energy.", "eV": {"r²SCAN": 14.37, "r²SCAN+rVV10": 14.54, "PBEsol": 14.7, "RPBE": 13.05, "HSE06": 14.15}, "the_methods": "agree that it costs energy", "spread_eV": 1.65, "spread_%_of_r²SCAN's": 11.5, "moments_in_r²SCAN_μB": {"free Al": 1, "the slab that is left": 3.0}}, "trials_in_r²SCAN": [{"kick_eV": 16.08, "outcome": "Al comes clear, but would fall back", "after_fs": 76, "steps_calculated": 52, "highest_rise_Å": 4.04, "kinetic_energy_along_the_normal_eV": 0.88, "binding_that_remains_eV": 1.51, "spare_eV": -0.65, "gained_by_changes_of_spin_state_eV": 0.02, "drift_of_the_total_energy_%_of_the_kick": 0.1}, {"kick_eV": 16.96, "outcome": "Al leaves", "after_fs": 66, "steps_calculated": 82, "highest_rise_Å": 4.09, "kinetic_energy_along_the_normal_eV": 1.85, "binding_that_remains_eV": 1.69, "spare_eV": 0.05, "gained_by_changes_of_spin_state_eV": 0.1, "drift_of_the_total_energy_%_of_the_kick": 0.7}, {"kick_eV": 17.89, "outcome": "Al leaves", "after_fs": 59, "steps_calculated": 51, "highest_rise_Å": 4.1, "kinetic_energy_along_the_normal_eV": 2.79, "binding_that_remains_eV": 1.76, "spare_eV": 0.97, "gained_by_changes_of_spin_state_eV": 0.02, "drift_of_the_total_energy_%_of_the_kick": 0.3}, {"kick_eV": 20.41, "outcome": "Al leaves", "after_fs": 51, "steps_calculated": 52, "highest_rise_Å": 4.2, "kinetic_energy_along_the_normal_eV": 5.35, "binding_that_remains_eV": 1.63, "spare_eV": 3.69, "gained_by_changes_of_spin_state_eV": 0.02, "drift_of_the_total_energy_%_of_the_kick": 0.1}], "the_slowest_flight_that_left": {"about": "In r²SCAN, after the kick of 16.96 eV. The rise, the kinetic energy and the pull are along the normal, for the centre of mass of the kicked atoms with any ligands that hung on them, less any that have broken away. Their moment is that within the PAW spheres, which hold only part of it.", "columns": ["fs", "rise_Å", "kinetic_energy_eV", "the_cell's_potential_energy_eV", "pull_back_eV_per_Å", "moment_μB"], "rows": [[4.94, 0.54, 15.75, 1.18, 5.13, 0.0], [10.31, 1.07, 11.73, 4.85, 9.07, 0.0], [15.52, 1.52, 8.61, 7.59, 7.15, 0.22], [23.02, 2.05, 6.09, 10.07, 3.0, 0.0], [31.72, 2.58, 4.49, 11.93, 2.83, 0.0], [40.14, 3.02, 3.36, 13.03, 2.25, 0.0], [51.98, 3.56, 2.41, 13.71, 1.38, 0.0], [63.35, 4.0, 1.92, 14.11, 0.85, 0.01]], "hardest_pull_eV_per_Å": 9.19, "at_a_rise_of_Å": 1.16, "as_Al_comes_clear": {"angle_from_the_normal_deg": 0, "kinetic_energy_of_its_sideways_motion_eV": 0.0, "kinetic_energy_of_the_slab_eV": 0.98, "largest_move_of_an_atom_of_the_slab_Å": 0.25}}, "least_energy_of_a_particle_that_could_give_the_kick": {"about": "By the kinematics of one elastic head-on collision, from the r²SCAN threshold. They hold only for one direct hit from behind the atom, as by an electron that has crossed a thin foil, and aren't thresholds for a plasma's ions.", "an_ion_eV": {"He": 37.6, "Ne": 17.3, "Ar": 17.6, "Kr": 22.9, "Xe": 29.9}, "an_electron_keV": 177.0}, "tests_of_the_method": {"The frozen removal energy in r²SCAN on a shifted 2×2 mesh": {"eV": 14.37, "difference_eV": 0.0, "difference_%": 0.0}}, "structure": {"about": "In Å, with atoms counted from 0.", "cell": [[12.576, 0.0, 0.0], [-6.288, 10.891, 0.0], [0.0, 0.0, 20.8]], "symbols": ["Al", "Al", "Al", "Al", "Al", "Al", "Al", "O", "O", "O", "O", "O", "O", "O", "O", "O", "O", "O", "O", "O", "O", "O", "O", "O", "O", "O", "O", "O", "Al", "Al", "Al", "Al", "Al", "Al", "Al", "Al", "Al", "Al", "Al", "Al", "Al", "Al", "O", "O", "O", "O", "O", "O", "O", "O", "O", "O", "O", "O", "O", "O", "O", "O", "O", "O", "O", "O", "O", "Al", "Al", "Al", "Al", "Al", "Al", "Al", "Al", "Al", "Al", "Al", "Al", "Al", "Al", "O", "O", "O", "O", "O", "O", "O", "O", "O", "O", "O", "O", "O", "O", "O", "O", "O", "O", "O", "O", "O", "Al", "Al", "Al", "Al", "Al", "Al", "Al", "Al", "Al", "Al", "Al", "Al", "Al", "Al", "O", "O", "O", "O", "O", "O", "O", "O", "O", "O", "O", "O", "O", "O", "O", "O", "O", "O", "O", "O", "O", "Al", "Al", "Al", "Al", "Al", "Al", "Al"], "positions": [[0.001, 0.0, 2.0], [-0.897, 4.668, 2.0], [-1.796, 9.335, 2.0], [3.594, 3.112, 2.0], [2.696, 7.78, 2.0], [8.085, 1.556, 2.0], [7.187, 6.224, 2.0], [-3.37, 9.925, 2.137], [2.019, 3.702, 2.137], [1.121, 8.369, 2.137], [6.511, 2.146, 2.137], [5.612, 6.814, 2.137], [11.002, 0.59, 2.137], [-2.472, 5.258, 2.137], [3.871, 1.453, 2.137], [2.972, 6.121, 2.137], [2.074, 10.788, 2.137], [7.464, 4.565, 2.137], [6.565, 9.233, 2.137], [-0.621, 3.009, 2.137], [-1.519, 7.677, 2.137], [1.299, 1.069, 2.137], [0.401, 5.737, 2.137], [-0.498, 10.404, 2.137], [4.892, 4.181, 2.137], [3.994, 8.848, 2.137], [9.383, 2.625, 2.137], [-4.091, 7.293, 2.137], [0.899, 2.594, 3.002], [0.001, 7.261, 3.002], [5.39, 1.038, 3.002], [4.492, 5.705, 3.002], [3.594, 10.373, 3.002], [8.984, 4.149, 3.002], [-4.49, 8.817, 3.002], [2.696, 0.519, 3.282], [1.797, 5.187, 3.282], [0.899, 9.854, 3.282], [6.289, 3.631, 3.282], [5.391, 8.298, 3.282], [10.78, 2.075, 3.282], [-2.694, 6.742, 3.282], [0.611, 4.045, 4.281], [-0.287, 8.713, 4.281], [5.102, 2.49, 4.281], [4.204, 7.157, 4.281], [9.594, 0.934, 4.281], [8.696, 5.601, 4.281], [-4.778, 10.269, 4.281], [-0.214, 1.618, 4.281], [-1.112, 6.286, 4.281], [4.277, 0.062, 4.281], [3.379, 4.73, 4.281], [2.481, 9.397, 4.281], [7.87, 3.174, 4.281], [6.972, 7.842, 4.281], [2.301, 2.117, 4.281], [1.402, 6.784, 4.281], [6.792, 0.561, 4.281], [5.894, 5.229, 4.281], [4.995, 9.896, 4.281], [10.385, 3.673, 4.281], [-3.089, 8.34, 4.281], [0.001, 0.0, 5.177], [-0.897, 4.668, 5.177], [-1.795, 9.335, 5.177], [3.594, 3.112, 5.177], [2.695, 7.78, 5.177], [8.085, 1.557, 5.177], [7.187, 6.224, 5.177], [0.899, 2.593, 5.583], [0.001, 7.261, 5.583], [5.39, 1.038, 5.583], [4.493, 5.705, 5.582], [3.594, 10.373, 5.582], [8.984, 4.15, 5.582], [-4.49, 8.817, 5.583], [-0.61, 3.216, 6.478], [-1.508, 7.884, 6.478], [3.882, 1.66, 6.478], [2.984, 6.328, 6.478], [8.373, 0.104, 6.478], [7.475, 4.772, 6.478], [6.577, 9.44, 6.478], [1.114, 0.976, 6.478], [0.216, 5.643, 6.478], [-0.682, 10.311, 6.478], [4.708, 4.088, 6.478], [3.809, 8.755, 6.478], [9.199, 2.532, 6.478], [8.301, 7.199, 6.479], [-3.197, 9.812, 6.479], [2.193, 3.589, 6.478], [1.294, 8.256, 6.478], [6.684, 2.033, 6.478], [5.786, 6.701, 6.478], [11.175, 0.477, 6.479], [-2.299, 5.145, 6.478], [2.696, 0.519, 7.478], [1.798, 5.187, 7.477], [0.899, 9.854, 7.477], [6.289, 3.631, 7.478], [5.391, 8.298, 7.478], [10.78, 2.075, 7.477], [-2.694, 6.742, 7.478], [0.001, 0.001, 7.759], [-0.897, 4.668, 7.758], [-1.796, 9.336, 7.759], [3.594, 3.112, 7.758], [2.696, 7.78, 7.758], [8.085, 1.556, 7.758], [7.187, 6.224, 7.759], [2.474, 2.004, 8.623], [1.576, 6.671, 8.622], [6.965, 0.448, 8.623], [6.067, 5.116, 8.623], [5.169, 9.783, 8.623], [-2.017, 3.56, 8.622], [-2.915, 8.227, 8.623], [-4.767, 10.476, 8.623], [0.622, 4.252, 8.622], [-0.276, 8.92, 8.623], [5.114, 2.697, 8.622], [4.215, 7.364, 8.622], [9.605, 1.141, 8.622], [8.707, 5.808, 8.623], [-2.195, 10.86, 8.623], [3.194, 4.636, 8.622], [2.296, 9.304, 8.622], [7.686, 3.081, 8.622], [6.787, 7.748, 8.623], [-0.399, 1.525, 8.623], [-1.297, 6.192, 8.623], [0.899, 2.594, 8.765], [0.001, 7.261, 8.764], [5.391, 1.038, 8.763], [4.492, 5.705, 8.763], [3.593, 10.373, 8.76], [8.984, 4.15, 8.764], [-4.49, 8.817, 8.762]], "held_atoms": [0, 1, 2, 3, 4, 5, 6, 7, 8, 9, 10, 11, 12, 13, 14, 15, 16, 17, 18, 19, 20, 21, 22, 23, 24, 25, 26, 27, 28, 29, 30, 31, 32, 33, 34], "kicked_atoms": [133], "direction_of_the_kick": [0, 0, 1], "moves_of_over_0.2_Å_by_the_end_of_the_trial_at_16.96_eV": {"Al 105": [0.06, 0.16, 0.18], "Al 106": [0.11, -0.14, 0.18], "Al 108": [-0.17, -0.03, 0.18], "O 112": [-0.07, -0.11, 0.16], "O 120": [0.13, -0.01, 0.16], "O 131": [-0.06, 0.12, 0.16], "Al 133": [0.0, 0.0, 4.09]}}, "notes_on_the_results": {"doubts": ["At 16.96 eV, Al came clear with no moment, though it has an odd number of electrons when neutral. So it's probably an ion there, and the binding that remains, 1.69 eV (10% of the kick), includes the cost of making it neutral. As an ion, it may leave after a weaker kick."]}, "run_times": ["r²SCAN relaxation in VASP (140 atoms): 306 s on 32 vCPUs (AMD EPYC).", "single point in VASP (r²SCAN), 8 runs (139 to 140 atoms): 142 to 860 s each on 32 vCPUs (AMD EPYC, Intel Xeon).", "single points of a free atom or molecule in VASP, in several spin states (r²SCAN) (1 atoms): 30 s on 16 vCPUs (AMD EPYC).", "a leg of a r²SCAN trajectory in VASP, 12 runs (140 atoms): 640 to 4,997 s each on 32 vCPUs (AMD EPYC, Intel Xeon).", "single points in VASP (r²SCAN, r²SCAN+rVV10, PBEsol, RPBE), 2 runs (139 to 140 atoms): 167 to 322 s each on 32 vCPUs (AMD EPYC).", "single points of a free atom or molecule in VASP, in several spin states (r²SCAN, r²SCAN+rVV10, PBEsol, RPBE) (1 atoms): 40 s on 16 vCPUs (AMD EPYC).", "r²SCAN single point in VASP, with Bader's charges by critic2 (140 atoms): 178 s on 32 vCPUs (AMD EPYC).", "single points in VASP (r²SCAN, HSE06), 2 runs (139 to 140 atoms): 819 to 1,055 s each on 32 vCPUs (AMD EPYC).", "single points of a free atom or molecule in VASP, in several spin states (r²SCAN, HSE06) (1 atoms): 40 s on 16 vCPUs (AMD EPYC)."]}